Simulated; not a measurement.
{"formula": "Sn(NH2)2F2", "space_group": "C2/m", "property": "orbital make-up of the electronic states", "method": {"name": "r²SCAN+rVV10, with Löwdin's projections of the states", "program": "our DFT code", "known_error": "In our tests on 61 crystals, our DFT code and VASP agreed within 0.05 eV on a centre and 1 point on a share nine times in ten, but another choice of orbitals often changes a share by 10 to 60% of itself, and typically moves a centre by 0.1 eV, or by 0.3 for an early metal's d and 0.7 for a metal's p."}, "notes": ["Our DFT code projects the states on free atoms' orbitals, made orthogonal by Löwdin's method, and our own script averages over energy, so counts and shares are approximate.", "A shell's centre is the mean energy of the middle 80% of its filled states, over all its element's atoms, and its marks are the means around their 10% and 90% points. Its count includes its share of the bonds, so a formally empty shell has one too.", "What a shell has below the lowest energy that is counted, as in the 2s bands of N, O and F, is left out, so its count can be short.", "Energies are from the valence-band top, and states are counted down to −12 eV, or −17 for Sn 5s. A shell may have gaps between its marks, so its centre is a mean and needn't be a level. Weight in a distant band can pull a mark far out, and the centre too.", "The shares of the highest filled and the lowest empty state are means over any states that are degenerate with them. Those within 0.3 eV can differ, since a flatter band nearby can outweigh that state.", "The rest of the states lies in shells that aren't named, such as most elements' outer s, or in no orbital, as between the atoms.", "These states are calculated without spin–orbit coupling, which would split Sn 5p.", "The remaining notes are on the crystal's structure and ground state.", "The gap in r²SCAN+rVV10 is typically 20 to 30% too narrow, by our tests."], "values": {"filled_shells": {"Sn 5s": {"electrons_per_atom": 0.8, "centre_eV": -7.03, "lower_mark_eV": -11.8, "upper_mark_eV": -4.3}, "Sn 5p": {"electrons_per_atom": 1.0, "centre_eV": -4.07, "lower_mark_eV": -6.2, "upper_mark_eV": -2.0}, "N 2p": {"electrons_per_atom": 4.3, "centre_eV": -4.03, "lower_mark_eV": -6.8, "upper_mark_eV": -1.1}, "H 1s": {"electrons_per_atom": 0.4, "centre_eV": -6.02, "lower_mark_eV": -6.9, "upper_mark_eV": -3.5}, "F 2p": {"electrons_per_atom": 5.7, "centre_eV": -3.07, "lower_mark_eV": -5.1, "upper_mark_eV": -2.1}}, "shares_within_0.3_eV_of_the_valence_band_top_percent": {"N 2p": 95, "F 2p": 1, "Sn 5p": 1, "the rest": 3}, "shares_within_0.3_eV_of_the_conduction_band_bottom_percent": {"Sn 5s": 36, "H 1s": 20, "N 2p": 7, "F 2p": 4, "Sn 5p": 1, "the rest": 32}, "shares_of_the_highest_filled_state_percent": {"N 2p": 97, "the rest": 3}, "shares_of_the_lowest_empty_state_percent": {"Sn 5s": 37, "H 1s": 22, "N 2p": 5, "F 2p": 3, "the rest": 34}}, "structure": {"cell": {"a": 10.676, "b": 3.265, "c": 4.974, "beta": 107.35}, "sites": [["Sn", "2a", 0, 0, 0], ["N", "4i", 0.3891, 0, 0.7629], ["H", "4i", 0.294, 0, 0.7696], ["H", "4i", 0.3872, 0, 0.5567], ["F", "4i", 0.1195, 0, 0.7548]], "relaxed_in": "r²SCAN+rVV10", "starting_structure": "a measured one, of the deuterated compound, from the Crystallography Open Database"}, "ground_state": {"method": "r²SCAN+rVV10", "program": "our DFT code", "energy_above_hull_meV_per_atom": 0, "magnetic_order": "none"}, "run_times": {"this_property": ["Our DFT code, r²SCAN+rVV10 single point with density of states (9 atoms, 384 k-points, 3,888-point k-mesh for the density of states): 13 s on 16 vCPUs (AMD EPYC)."]}}